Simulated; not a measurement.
{"formula": "BeO", "space_group": "P6_3mc", "property": "a dopant's or impurity's charge states, levels and formation energy", "of": {"defect": "Pd on Be's site"}, "series": ["Guests on Be's site in BeO (P6_3mc)", "Pd on Be's site in different crystals"], "results": {"r²SCAN": {"method": {"name": "r²SCAN supercell at one k-point, searched from several starting structures in PBEsol, corrected for its size, and set against HSE06's band edges", "program": "VASP 6.6.1 for the supercells and the alignment of the band edges, and our DFT code for the host's permittivities, gap in HSE06 and competing phases, with our own scripts for the search, the relaxations and the size correction", "known_error": "As it's run here, against 33 measured levels of 4d and 5d metals on a site (21 in Si or Ge), this method was 0.18 eV off on average, or 14% of the gap (35% at worst), and mostly too high, where guessing mid-gap is 26% off. Any that it didn't find in the gap (5) count as at its edge. That passed our mark. The tests of the method as it's run here weren't blind: the calculation, and our rules for which values count, were refined after results on those cases had been seen, though nothing was fitted to them. Formation energies were checked only for 8 interstitial 3d metals in Si, and were 0.43 eV (16%) from measured ones on average, and mostly too low.", "formation_energies": "They are VASP's, and aren't shifted to our DFT code's, since no repeat in that code gave one. Only one of the host's elements is set by our DFT code's formation energy of the host. VASP's PAW files here are lighter, and on 247 binary compounds such files' formation energies differed from our DFT code's by 2% on average, but by up to 0.6 eV an ion in oxides."}, "values": {"stable_charges": null, "transition_levels": null, "formation_energy_with_fermi_level_at_valence_band_top_eV": null, "formation_energy_with_fermi_level_in_mid_gap_eV": null}}, "HSE06": {"method": {"name": "HSE06 supercell at one k-point, with the atoms relaxed from where r²SCAN left them after a search in PBEsol, and corrected for its size", "program": "Our DFT code, after the semilocal runs in VASP 6.6.1, with our own scripts for the search, the relaxations and the size correction", "known_error": "As it's run here, against 33 measured levels of 4d and 5d metals on a site (21 in Si or Ge), this method was 0.12 eV off on average, or 10% of the gap (32% at worst), and mostly too high, where guessing mid-gap is 26% off. Any that it didn't find in the gap (6) count as at its edge. That passed our mark. The tests of the method as it's run here weren't blind: the calculation, and our rules for which values count, were refined after results on those cases had been seen, though nothing was fitted to them."}, "values": {"stable_charges": null, "transition_levels": null}}, "DD-RSH-CAM": {"method": {"name": "DD-RSH-CAM supercell at one k-point, with the atoms relaxed from where r²SCAN left them after a search in PBEsol, and corrected for its size", "program": "Our DFT code, after the semilocal runs in VASP 6.6.1, with our own scripts for the search, the relaxations and the size correction", "known_error": "As it's run here, against 31 measured levels of 4d and 5d metals on a site (21 in Si or Ge), this method was 0.17 eV off on average, or 13% of the gap (32% at worst), and mostly too high, where guessing mid-gap is 25% off. Any that it didn't find in the gap (6) count as at its edge. That passed our mark. It gave no value for 2 more. The tests of the method as it's run here weren't blind: the calculation, and our rules for which values count, were refined after results on those cases had been seen, though nothing was fitted to them."}, "values": {"stable_charges": null, "transition_levels": null}}}, "explaining_quantities": {"about": "These are for the first supercell, and the charges that came out stable, except those whose energy is only an estimate. Each functional relaxes from the last one's structure, and stops once it's predicted to gain under 8 meV more (16 in r²SCAN, after its first step), so distances may be a few hundredths of an Å off its own minimum, or still the last one's. One k-point can split bonds that should be equal, by as much as 6% for a soft centre in a narrow gap, and so a splitting of that size doesn't show a real distortion. A guest's move off its site may be false too. Orbitals are Kohn–Sham ones at the supercell's one k-point, which misses the band edges, and count from that functional's own valence-band top with no correction for the cell's charge, so they aren't transition levels. The nearest atoms needn't all be bonded.", "host_band_edges_on_r²SCAN's_structure_with_the_mean_potentials_aligned": {"r²SCAN": {"valence_band_top_eV": 0.0, "conduction_band_bottom_eV": 8.57}, "HSE06": {"valence_band_top_eV": -0.89, "conduction_band_bottom_eV": 8.67}}, "r²SCAN": {"moments_and_shares": "within VASP's atomic spheres", "nearest_atoms_of_the_replaced_atom_Å": {"O": [1.64, 1.64, 1.64, 1.65]}, "by_charge": {"+2": {"is_settled": false, "nearest_atoms_Å": {"O": [1.94, 1.94, 1.95, 1.96, 2.06]}, "guest_off_its_site_Å": 0.22, "largest_move_of_a_host_atom_Å": 0.44, "the_cell's_moment_μB": 2, "moment_on_the_guest_μB": 0.94, "highest_filled_orbital": {"eV": 0.11, "percent_on_the_guest": 38}, "lowest_empty_orbital": {"eV": 1.32, "percent_on_the_guest": 52}}, "+1": {"is_settled": false, "nearest_atoms_Å": {"O": [1.96, 1.97, 1.99, 2.04, 2.08]}, "guest_off_its_site_Å": 0.3, "largest_move_of_a_host_atom_Å": 0.46, "the_cell's_moment_μB": 1, "moment_on_the_guest_μB": 0.57, "highest_filled_orbital": {"eV": 1.31, "percent_on_the_guest": 55}, "lowest_empty_orbital": {"eV": 2.39, "percent_on_the_guest": 61}}, "0": {"is_settled": false, "nearest_atoms_Å": {"O": [2.01, 2.03, 2.03, 2.05, 2.5]}, "guest_off_its_site_Å": 0.17, "largest_move_of_a_host_atom_Å": 0.47, "the_cell's_moment_μB": 2, "moment_on_the_guest_μB": 1.29, "highest_filled_orbital": {"eV": 2.22, "percent_on_the_guest": 64}, "lowest_empty_orbital": {"eV": 3.17, "percent_on_the_guest": 70}}, "-1": {"is_settled": false, "nearest_atoms_Å": {"O": [2.05, 2.1, 2.1, 2.11]}, "guest_off_its_site_Å": 0.06, "largest_move_of_a_host_atom_Å": 0.49, "the_cell's_moment_μB": 1, "moment_on_the_guest_μB": 0.76, "highest_filled_orbital": {"eV": 3.59, "percent_on_the_guest": 77}, "lowest_empty_orbital": {"eV": 4.51, "percent_on_the_guest": 78}}, "-2": {"is_settled": false, "nearest_atoms_Å": {"O": [2.07, 2.14, 2.15, 2.18], "Be": [2.57]}, "guest_off_its_site_Å": 0.16, "largest_move_of_a_host_atom_Å": 0.56, "the_cell's_moment_μB": 0, "highest_filled_orbital": {"eV": 4.62, "percent_on_the_guest": 83}, "lowest_empty_orbital": {"eV": 8.48, "percent_on_the_guest": 32}}, "-4": {"is_settled": false, "nearest_atoms_Å": {"O": [2.17, 2.19, 2.19, 2.53], "Be": [2.18, 2.18, 2.2, 2.55, 2.61, 2.65, 2.7]}, "guest_off_its_site_Å": 0.06, "largest_move_of_a_host_atom_Å": 0.92, "the_cell's_moment_μB": 0, "highest_filled_orbital": {"eV": 5.47, "percent_on_the_guest": 35}, "lowest_empty_orbital": {"eV": 9.05, "percent_on_the_guest": 22}}}}, "HSE06": {"moments_and_shares": "Hirshfeld's and Voronoi's, in our DFT code", "nearest_atoms_of_the_replaced_atom_Å": {"O": [1.64, 1.64, 1.64, 1.65]}, "by_charge": {"+2": {"is_settled": false, "nearest_atoms_Å": {"O": [1.93, 1.93, 1.93, 1.94, 2.01]}, "guest_off_its_site_Å": 0.23, "largest_move_of_a_host_atom_Å": 0.48, "the_cell's_moment_μB": 2, "moment_on_the_guest_μB": 0.93, "highest_filled_orbital": {"eV": -0.06, "percent_on_the_guest": 24}, "lowest_empty_orbital": {"eV": 2.49, "percent_on_the_guest": 45}}, "+1": {"is_settled": false, "nearest_atoms_Å": {"O": [1.95, 1.95, 1.98, 2.01, 2.03]}, "guest_off_its_site_Å": 0.29, "largest_move_of_a_host_atom_Å": 0.44, "the_cell's_moment_μB": 1, "moment_on_the_guest_μB": 0.58, "highest_filled_orbital": {"eV": 1.15, "percent_on_the_guest": 41}, "lowest_empty_orbital": {"eV": 3.71, "percent_on_the_guest": 55}}, "0": {"is_settled": false, "nearest_atoms_Å": {"O": [2.01, 2.01, 2.02, 2.03]}, "guest_off_its_site_Å": 0.16, "largest_move_of_a_host_atom_Å": 0.45, "the_cell's_moment_μB": 2, "moment_on_the_guest_μB": 1.32, "highest_filled_orbital": {"eV": 1.98, "percent_on_the_guest": 51}, "lowest_empty_orbital": {"eV": 4.49, "percent_on_the_guest": 63}}, "-1": {"is_settled": false, "nearest_atoms_Å": {"O": [2.04, 2.09, 2.09, 2.09]}, "guest_off_its_site_Å": 0.06, "largest_move_of_a_host_atom_Å": 0.47, "the_cell's_moment_μB": 1, "moment_on_the_guest_μB": 0.76, "highest_filled_orbital": {"eV": 3.39, "percent_on_the_guest": 65}, "lowest_empty_orbital": {"eV": 6.13, "percent_on_the_guest": 70}}, "-2": {"is_settled": false, "nearest_atoms_Å": {"O": [2.07, 2.14, 2.15, 2.18], "Be": [2.57]}, "guest_off_its_site_Å": 0.17, "largest_move_of_a_host_atom_Å": 0.57, "the_cell's_moment_μB": 0, "highest_filled_orbital": {"eV": 4.64, "percent_on_the_guest": 71}, "lowest_empty_orbital": {"eV": 9.63, "percent_on_the_guest": 17}}, "-4": {"is_settled": false, "nearest_atoms_Å": {"Be": [2.16, 2.17, 2.18, 2.56, 2.62, 2.65], "O": [2.17, 2.18, 2.18, 2.53]}, "guest_off_its_site_Å": 0.06, "largest_move_of_a_host_atom_Å": 0.93, "the_cell's_moment_μB": 0, "highest_filled_orbital": {"eV": 5.87, "percent_on_the_guest": 20}, "lowest_empty_orbital": {"eV": 10.03}}}}, "DD-RSH-CAM": {"moments_and_shares": "Hirshfeld's and Voronoi's, in our DFT code", "nearest_atoms_of_the_replaced_atom_Å": {"O": [1.64, 1.64, 1.64, 1.65]}, "by_charge": {"+3": {"is_settled": false, "nearest_atoms_Å": {"O": [1.83, 1.86, 1.89, 1.93, 1.97]}, "guest_off_its_site_Å": 0.27, "largest_move_of_a_host_atom_Å": 0.5, "the_cell's_moment_μB": 1, "moment_on_the_guest_μB": 0.19, "highest_filled_orbital": {"eV": -0.38, "percent_on_the_guest": 0}, "lowest_empty_orbital": {"eV": 3.57, "percent_on_the_guest": 47}}, "+2": {"is_settled": false, "nearest_atoms_Å": {"O": [1.92, 1.92, 1.92, 1.93, 1.97]}, "guest_off_its_site_Å": 0.23, "largest_move_of_a_host_atom_Å": 0.52, "the_cell's_moment_μB": 2, "moment_on_the_guest_μB": 0.92, "highest_filled_orbital": {"eV": -0.25, "percent_on_the_guest": 11}, "lowest_empty_orbital": {"eV": 4.88, "percent_on_the_guest": 46}}, "+1": {"is_settled": false, "nearest_atoms_Å": {"O": [1.94, 1.96, 1.97, 1.98, 2.0]}, "guest_off_its_site_Å": 0.28, "largest_move_of_a_host_atom_Å": 0.5, "the_cell's_moment_μB": 1, "moment_on_the_guest_μB": 0.65, "highest_filled_orbital": {"eV": 1.04, "percent_on_the_guest": 34}, "lowest_empty_orbital": {"eV": 6.27, "percent_on_the_guest": 59}}, "0": {"is_settled": false, "nearest_atoms_Å": {"O": [2.01, 2.01, 2.02, 2.03, 2.5]}, "guest_off_its_site_Å": 0.16, "largest_move_of_a_host_atom_Å": 0.45, "the_cell's_moment_μB": 2, "moment_on_the_guest_μB": 1.44, "highest_filled_orbital": {"eV": 1.82, "percent_on_the_guest": 46}, "lowest_empty_orbital": {"eV": 7.26, "percent_on_the_guest": 67}}, "-1": {"is_settled": false, "nearest_atoms_Å": {"O": [2.04, 2.09, 2.1, 2.1]}, "guest_off_its_site_Å": 0.04, "largest_move_of_a_host_atom_Å": 0.47, "the_cell's_moment_μB": 1, "moment_on_the_guest_μB": 0.81, "highest_filled_orbital": {"eV": 3.45, "percent_on_the_guest": 64}, "lowest_empty_orbital": {"eV": 9.22, "percent_on_the_guest": 70}}, "-2": {"is_settled": false, "nearest_atoms_Å": {"O": [2.08, 2.14, 2.15, 2.18], "Be": [2.58]}, "guest_off_its_site_Å": 0.16, "largest_move_of_a_host_atom_Å": 0.58, "the_cell's_moment_μB": 0, "highest_filled_orbital": {"eV": 4.9, "percent_on_the_guest": 72}, "lowest_empty_orbital": {"eV": 11.88, "percent_on_the_guest": 14}}, "-4": {"is_settled": false, "nearest_atoms_Å": {"Be": [2.17, 2.17, 2.18, 2.61, 2.64, 2.66], "O": [2.17, 2.18, 2.19, 2.54]}, "guest_off_its_site_Å": 0.04, "largest_move_of_a_host_atom_Å": 0.92, "the_cell's_moment_μB": 0, "highest_filled_orbital": {"eV": 6.68, "percent_on_the_guest": 21}, "lowest_empty_orbital": {"eV": 12.24, "percent_on_the_guest": 6}}}}}, "structure": {"host": {"relaxed_in": "r²SCAN", "relaxed_by": "our DFT code", "cell": {"a": 2.691, "c": 4.371}, "sites": [["Be", "2b", "1/3", "2/3", 0], ["O", "2b", "1/3", "2/3", 0.3777]], "starting_structure": "a measured one from the Crystallography Open Database"}, "defect_in_r²SCAN": {"supercell_vectors_Å": [[6.727, 6.991, 0.0], [-2.691, 9.321, 0.0], [4.036, 2.33, 8.741]], "the_16_nearest_atoms_from_the_guest_by_charge_Å": {"+2, not settled": [["O", 1.66, -0.95, -0.35], ["O", -1.66, -0.95, -0.35], ["O", 0.01, 1.91, -0.35], ["O", 0.0, 0.0, 1.96], ["O", 0.0, 0.0, -2.06], ["Be", -1.47, -0.84, -2.01], ["Be", 1.47, -0.85, -2.01], ["Be", 0.0, 1.7, -2.01], ["Be", -2.82, 0.02, 0.27], ["Be", 1.39, -2.45, 0.27], ["Be", -1.4, -2.45, 0.26], ["Be", 1.43, 2.43, 0.26], ["Be", -1.41, 2.45, 0.26], ["Be", 2.83, 0.0, 0.26], ["Be", -1.39, -0.8, 2.45], ["Be", 0.0, 1.62, 2.45]], "+1, not settled": [["O", -1.56, -1.14, -0.33], ["O", 0.22, 1.93, -0.33], ["O", 0.11, -0.05, 1.98], ["O", 1.75, -1.0, -0.32], ["O", 0.1, -0.05, -2.07], ["Be", -1.35, -0.94, -1.95], ["Be", 0.15, 1.65, -1.95], ["Be", 1.57, -0.9, -1.93], ["Be", -2.66, -0.1, 0.28], ["Be", -1.22, 2.38, 0.28], ["Be", -1.28, -2.54, 0.28], ["Be", 1.58, 2.38, 0.28], ["Be", -1.25, -0.87, 2.46], ["O", -2.49, 1.46, -0.28], ["Be", 0.14, 1.53, 2.46], ["Be", 1.51, -2.47, 0.27]], "0, not settled": [["O", -1.61, -1.09, -0.52], ["O", 0.15, 1.95, -0.52], ["O", 1.71, -0.98, -0.49], ["O", 0.1, -0.05, 2.05], ["O", 0.09, -0.04, -2.5], ["Be", -1.34, -0.9, -2.1], ["Be", 0.12, 1.62, -2.1], ["Be", -2.68, -0.08, 0.12], ["Be", -1.25, 2.39, 0.12], ["Be", 1.51, -0.87, -2.1], ["Be", -1.32, -2.48, 0.13], ["Be", 1.5, 2.38, 0.13], ["Be", -1.26, -0.85, 2.37], ["Be", 0.11, 1.53, 2.37], ["Be", 1.47, -2.43, 0.13], ["Be", 2.86, -0.07, 0.13]], "-1, not settled": [["O", -0.01, 0.0, 2.05], ["O", -0.01, 2.01, -0.62], ["O", 1.74, -1.01, -0.63], ["O", -1.75, -1.01, -0.61], ["O", -0.01, 0.0, -2.59], ["Be", -0.01, 1.65, -2.15], ["Be", -1.44, -0.82, -2.14], ["Be", 1.42, -0.83, -2.16], ["Be", 1.35, 2.38, 0.04], ["Be", 2.74, -0.03, 0.04], ["Be", 1.38, -2.37, 0.04], ["Be", -2.76, -0.02, 0.04], ["Be", -1.36, 2.4, 0.04], ["Be", -1.42, -2.37, 0.05], ["Be", 1.35, -0.79, 2.29], ["Be", -0.01, 1.57, 2.29]], "-2, not settled": [["O", -0.08, -0.01, 2.07], ["O", 1.66, -1.01, -0.88], ["O", -0.07, 1.97, -0.86], ["O", -1.75, -0.98, -0.84], ["Be", 1.28, -0.79, 2.08], ["Be", -0.07, 1.55, 2.09], ["Be", 2.62, -0.03, -0.16], ["Be", 1.27, 2.31, -0.16], ["Be", -1.43, -0.79, 2.1], ["Be", 1.29, -2.33, -0.16], ["Be", -1.39, 2.34, -0.16], ["Be", -1.43, -2.33, -0.16], ["Be", -2.75, -0.02, -0.16], ["Be", 1.33, -0.82, -2.37], ["Be", -0.06, 1.59, -2.35], ["Be", -1.44, -0.81, -2.34]], "-4, not settled": [["O", -1.77, -0.98, -0.79], ["Be", 1.14, -0.67, 1.73], ["Be", -0.03, 1.36, 1.7], ["O", -0.07, 2.02, -0.83], ["O", 1.72, -1.02, -0.89], ["Be", -1.2, -0.66, 1.72], ["O", -0.03, 0.02, 2.53], ["Be", 2.55, 0.02, -0.04], ["Be", 1.28, -2.28, -0.06], ["Be", 1.28, 2.32, -0.08], ["Be", -1.39, -2.31, -0.07], ["Be", -1.38, 2.34, -0.07], ["Be", -2.74, 0.01, -0.08], ["Be", -1.43, -0.79, -2.27], ["O", -0.03, 0.01, -2.8], ["Be", -0.03, 1.63, -2.31]]}}}, "notes": {"on all the methods": ["Charges from +4 to −4 were calculated, in a supercell of 104 atoms whose images lie 9.7 Å apart. There, at one mean-value k-point, away from Γ, VASP relaxed 37 defect structures with PBEsol, and then, with r²SCAN, the best at each charge that the defect held. A relaxation stops, often at its first step in the second functional, once it is predicted to gain under 4 meV more in the first or 8 meV in the second (16 after its first step), and that gain is counted. One that runs out of steps may have up to 50 meV left. The size correction (after Kumagai and Oba) uses a static permittivity of 6.7 to 7.5 by axis.", "An electron that might trap itself beside it wasn't sought.", "Only the nearest neighbours are listed, so longer bonds may be left out.", "Every value leaves out spin–orbit coupling, which in r²SCAN hardly changes the host's gap.", "The host was relaxed with its symmetry kept. On a coarser k-mesh that both codes took, VASP's gap with the supercell's PAW files differs from our DFT code's in HSE06 by +0.000 eV (+0.0%), and in DD-RSH-CAM by −0.006 eV (−0.1%).", "DD-RSH-CAM's share of exact exchange comes from the electronic permittivity in r²SCAN, and wasn't made self-consistent. Fitted to the screening in the random-phase approximation on r²SCAN's bands, its inverse range is 1.55 Å⁻¹.", "The search can miss a lower structure. In the quickest 59 settled defects of a random sample, twelve further random starting structures at each charge that they held lowered the least energy at some Fermi level by over 0.1 eV in 8, in r²SCAN's first supercell, and by up to 1.3 eV (26% of that gap). This record's search had no such random structures.", "To scale any error here, 0.1 eV is 1% of this crystal's gap in HSE06. The tests and other runs of ours that the methods' notes cite mostly used earlier builds of the programs."], "on r²SCAN": ["The band edges are HSE06's, by our DFT code, 9.6 eV apart, with the top placed by VASP. Aligned by the mean electrostatic potential, HSE06's valence-band top lies 0.89 eV below r²SCAN's, and its conduction-band bottom 0.10 eV above r²SCAN's, whose gap is 8.57 eV with the supercell's settings. Unless it is said below, a deep level stays put while those edges move, so its depth changes by that edge's shift.", "The defect's levels aren't settled, since at a charge of +2 a run didn't finish or didn't settle.", "The study goes on without counting those runs of the defect, so none of the numbers below is settled. As the Fermi level rises through the gap, the defect's charge goes from +2 to +1, then 0, then −1, then −2, then −4. (+2/+1) lies 1.38 eV above the valence-band top and 8.18 eV below the conduction-band bottom. (+1/0) lies 2.80 eV above the valence-band top and 6.76 eV below the conduction-band bottom. (0/−1) lies 4.51 eV above the valence-band top and 5.06 eV below the conduction-band bottom. (−1/−2) lies 6.23 eV above the valence-band top and 3.34 eV below the conduction-band bottom. (−2/−4) lies 9.36 eV above the valence-band top and 0.21 eV below the conduction-band bottom. It takes more than one electron at once (negative U), and there the charge −3 lies 0.48 eV higher.", "At a charge of 0, with two unpaired electrons and 67% of the atoms' spin on one Pd, it has 4 O at 2.01 to 2.05 Å, where Be had 4 O at 1.64 Å. At a charge of −1, with one unpaired electron and 76% of the atoms' spin on one Pd, it has 4 O at 2.05 to 2.11 Å, where Be had 4 O at 1.64 Å. At a charge of +1, with one unpaired electron and 59% of the atoms' spin on one Pd, it has 5 O at 1.96 to 2.08 Å, where Be had 4 O at 1.64 Å, and lies 0.3 Å off the site. At a charge of +2, with two unpaired electrons and 48% of the atoms' spin on one Pd, it has 5 O at 1.94 to 2.06 Å, where Be had 4 O at 1.64 Å. At a charge of −2, it has 4 O at 2.07 to 2.18 Å, where Be had 4 O at 1.64 Å.", "Formation energy, not settled: 4.66 eV with the Fermi level in mid-gap (0.75 eV at the valence-band top and −3.87 eV at the conduction-band bottom), under the conditions of growth that favour the defect most, with chemical potentials, counted from the elements at 0 K, of 0.00 eV for Pd and −4.77 eV for Be, in equilibrium with solid PdO from the Materials Project. Where the energy is below zero, the defect would form until it had moved the Fermi level.", "At a charge of 0 the defect can capture an electron from the conduction-band bottom, which frees 5.06 eV. Its luminescence isn't settled, since its levels aren't, so these numbers are only for information. The atoms then move, by 1.8 amu^½ Å in mass-weighted distance, and give 1.04 eV to phonons, so the emission peaks at 4.01 eV. Of that relaxation, 0.42 eV is the correction for the cell's size, mostly for the ions' polarisation beyond it. The motion and its forces are only those within the cell. By the forces that set off that motion, the phonons' mean energy is 106 meV, and so the Huang–Rhys factor is 9.8. That makes the band 0.78 eV wide at half its height in the cold, and 0.80 eV at 300 K. The two states' parabolas cross 3.9 eV up, which is the classical barrier to capture without light. Any error in HSE06's gap passes into these energies.", "At a charge of +2 at least one starting structure didn't settle, or moved atoms too far out for this cell, and is left out. Where Pd has a partly filled d or f shell, its levels are less sure, since r²SCAN misplaces such a shell. The spin isn't settled, since with three unpaired electrons the charge of +1 lies only about 0.08 eV higher than with one. That near the conduction-band bottom, and at so high a charge, (−2/−4) may not lie in the gap at all, given the error of the correction for the cell's size.", "The chemical potentials rest on energies at 0 K in r²SCAN, by our DFT code, of the elements, the host and any competing phases, each relaxed within its symmetry and searched for lower magnetic states in small cells. Those phases were picked from lists of known and predicted crystals by earlier calculations and learned potentials' estimates, so one may have been missed. Unmeasured cells that seem to be only the host with a little of the guest weren't counted.", "The formation energy depends only on the difference between the two chemical potentials, and other pairs may give the same."], "on HSE06": ["The defect's levels aren't settled, since at a charge of +2 a run didn't finish or didn't settle. The study goes on without counting those runs of the defect, so none of the numbers below is settled.", "Our DFT code then relaxed the perfect cell and ten of the defect's structures in HSE06, on the same lattice. The perfect cell's atoms hardly moved. The valence-band top and the gap of 9.56 eV are HSE06's by our DFT code for the crystal's own cell, whose atoms were relaxed likewise, but on a k-mesh and with its symmetry kept. That hardly changed the gap.", "At each structure's end our DFT code searched for a lower electronic state, with the net spin free. The atoms were held in that search, so it can miss a state that is lower only once they have moved. For the states that count it found none more than 0.03 eV lower.", "As the Fermi level rises through the gap, the defect's charge goes from +2 to +1, then 0, then −1, then −2, then −4. (+2/+1) lies 0.98 eV above the valence-band top and 8.58 eV below the conduction-band bottom. (+1/0) lies 2.51 eV above the valence-band top and 7.05 eV below the conduction-band bottom. (0/−1) lies 4.20 eV above the valence-band top and 5.36 eV below the conduction-band bottom. (−1/−2) lies 6.19 eV above the valence-band top and 3.37 eV below the conduction-band bottom. (−2/−4) lies 9.24 eV above the valence-band top and 0.32 eV below the conduction-band bottom. It takes more than one electron at once (negative U), and there the charge −3 lies 0.51 eV higher.", "Counting from the valence-band top, the study from r²SCAN's energies, in the same gap, has (+2/+1) at 1.38 eV; (+1/0) at 2.80 eV; (0/−1) at 4.51 eV; (−1/−2) at 6.23 eV; (−2/−4) at 9.36 eV.", "At a charge of 0, with two unpaired electrons and 66% of the atoms' spin on one Pd, it has 4 O at 2.02 Å, where Be had 4 O at 1.64 Å. At a charge of +1, with one unpaired electron and 58% of the atoms' spin on one Pd, it has 5 O at 1.95 to 2.03 Å, where Be had 4 O at 1.64 Å, and lies 0.3 Å off the site. At a charge of −1, with one unpaired electron and 76% of the atoms' spin on one Pd, it has 4 O at 2.04 to 2.09 Å, where Be had 4 O at 1.64 Å. At a charge of +2, with two unpaired electrons and 46% of the atoms' spin on one Pd, it has 5 O at 1.93 to 2.01 Å, where Be had 4 O at 1.64 Å. At a charge of −2, it has 4 O at 2.07 to 2.18 Å, where Be had 4 O at 1.64 Å.", "The defect's own relaxation in HSE06 gained 0.18 eV at +4, 0.06 eV at +3, 0.04 eV at +2, 0.03 eV at +1, 0.01 eV at 0, 0.02 eV at −1, 0.00 eV at −2, 0.07 eV at −3 and 0.01 eV at −4.", "At a charge of 0 the defect can capture an electron from the conduction-band bottom, which frees 5.36 eV. Its luminescence isn't settled, since its levels aren't, so these numbers are only for information. The atoms then move, by 1.6 amu^½ Å in mass-weighted distance, and give 1.04 eV to phonons, so the emission peaks at 4.32 eV. Of that relaxation, 0.43 eV is the correction for the cell's size, mostly for the ions' polarisation beyond it. The motion and its forces are only those within the cell. By the forces that set off that motion, the phonons' mean energy is 106 meV, and so the Huang–Rhys factor is 9.8. That makes the band 0.78 eV wide at half its height in the cold, and 0.79 eV at 300 K. The two states' parabolas cross 4.5 eV up, which is the classical barrier to capture without light. Any error in HSE06's gap passes into these energies.", "At a charge of +2 at least one starting structure didn't settle, or moved atoms too far out for this cell, and is left out. Where Pd has a partly filled d or f shell, its levels are less sure, since its starting structures and spins come from semilocal functionals, and a hybrid too can misplace such a shell."], "on DD-RSH-CAM": ["The defect's levels aren't settled, since at a charge of +2 a run didn't finish or didn't settle. The study goes on without counting those runs of the defect, so none of the numbers below is settled.", "Our DFT code then relaxed the perfect cell and ten of the defect's structures in DD-RSH-CAM, on the same lattice. The perfect cell's atoms hardly moved. The valence-band top and the gap of 11.66 eV are DD-RSH-CAM's by our DFT code for the crystal's own cell, whose atoms were relaxed likewise, but on a k-mesh and with its symmetry kept. That narrowed the gap by 0.01 eV. DD-RSH-CAM's share of exact exchange falls from 100% at short range to 34% at long range, which is the inverse of the crystal's electronic permittivity, and is half way between at 0.3 Å.", "At each structure's end our DFT code searched for a lower electronic state, with the net spin free. The atoms were held in that search, so it can miss a state that is lower only once they have moved. For the states that count it found none more than 0.03 eV lower.", "As the Fermi level rises through the gap, the defect's charge goes from +3 to +2, then +1, then 0, then −1, then −2, then −4. (+3/+2) lies 0.02 eV above the valence-band top and 11.64 eV below the conduction-band bottom. (+2/+1) lies 2.07 eV above the valence-band top and 9.60 eV below the conduction-band bottom. (+1/0) lies 3.48 eV above the valence-band top and 8.18 eV below the conduction-band bottom. (0/−1) lies 5.64 eV above the valence-band top and 6.02 eV below the conduction-band bottom. (−1/−2) lies 7.91 eV above the valence-band top and 3.75 eV below the conduction-band bottom. (−2/−4) lies 10.82 eV above the valence-band top and 0.84 eV below the conduction-band bottom. It takes more than one electron at once (negative U), and there the charge −3 lies 0.47 eV higher.", "Counting from the valence-band top, the study from r²SCAN's energies, in HSE06's gap of 9.6 eV, has (+2/+1) at 1.38 eV; (+1/0) at 2.80 eV; (0/−1) at 4.51 eV; (−1/−2) at 6.23 eV; (−2/−4) at 9.36 eV. That puts (+2/+1) 8.18 eV, (+1/0) 6.76 eV, (0/−1) 5.06 eV, (−1/−2) 3.34 eV and (−2/−4) 0.21 eV below HSE06's conduction-band bottom.", "At a charge of 0, with two unpaired electrons and 72% of the atoms' spin on one Pd, it has 4 O at 2.02 Å, where Be had 4 O at 1.64 Å. At a charge of +1, with one unpaired electron and 62% of the atoms' spin on one Pd, it has 5 O at 1.94 to 2.00 Å, where Be had 4 O at 1.64 Å, and lies 0.3 Å off the site. At a charge of −1, with one unpaired electron and 81% of the atoms' spin on one Pd, it has 4 O at 2.04 to 2.10 Å, where Be had 4 O at 1.64 Å. At a charge of +2, with two unpaired electrons and 45% of the atoms' spin on one Pd, it has 5 O at 1.92 to 1.97 Å, where Be had 4 O at 1.64 Å. At a charge of −2, it has 4 O at 2.08 to 2.18 Å, where Be had 4 O at 1.64 Å.", "The defect's own relaxation in DD-RSH-CAM gained 0.63 eV at +4, 0.16 eV at +3, 0.10 eV at +2, 0.12 eV at +1, 0.03 eV at 0, 0.02 eV at −1, 0.02 eV at −2, 0.14 eV at −3 and 0.05 eV at −4.", "At a charge of 0 the defect can capture an electron from the conduction-band bottom, which frees 6.02 eV. Its luminescence isn't settled, since its levels aren't, so these numbers are only for information. The atoms then move, by 1.6 amu^½ Å in mass-weighted distance, and give 1.12 eV to phonons, so the emission peaks at 4.90 eV. Of that relaxation, 0.44 eV is the correction for the cell's size, mostly for the ions' polarisation beyond it. The motion and its forces are only those within the cell. By the forces that set off that motion, the phonons' mean energy is 108 meV, and so the Huang–Rhys factor is 10. That makes the band 0.82 eV wide at half its height in the cold, and 0.83 eV at 300 K. The two states' parabolas cross 5.3 eV up, which is the classical barrier to capture without light. Any error in DD-RSH-CAM's gap passes into these energies.", "At a charge of +2 at least one starting structure didn't settle, or moved atoms too far out for this cell, and is left out. Where Pd has a partly filled d or f shell, its levels are less sure, since its starting structures and spins come from semilocal functionals, and a hybrid too can misplace such a shell. That near the valence-band top, and at so high a charge, (+3/+2) may not lie in the gap at all, given the error of the correction for the cell's size."]}, "run_times": ["HSE06 single point, with a search for lower states, in our DFT code, 2 runs (104 atoms): 123 to 654 s each on 8 vCPUs (AMD EPYC, Intel Xeon).", "HSE06 relaxation, with a search for lower states, in our DFT code, 11 runs (104 atoms): 61 to 1,374 s each on 8 vCPUs (AMD EPYC, Intel Xeon).", "HSE06 band edges of the host in our DFT code, 2 runs (4 atoms): 5 to 6 s each on 16 vCPUs (AMD EPYC).", "HSE06 relaxation of the host's own cell in our DFT code (4 atoms): 7 s on 8 vCPUs (AMD EPYC).", "DD-RSH-CAM single point, with a search for lower states, in our DFT code, 2 runs (104 atoms): 230 to 804 s each on 8 vCPUs (AMD EPYC, Intel Xeon).", "DD-RSH-CAM relaxation, with a search for lower states, in our DFT code, 11 runs (104 atoms): 119 to 5,110 s each on 8 vCPUs (AMD EPYC, Intel Xeon).", "DD-RSH-CAM band edges of the host in our DFT code (4 atoms): 6 s on 16 vCPUs (AMD EPYC).", "DD-RSH-CAM relaxation of the host's own cell in our DFT code (4 atoms): 14 s on 8 vCPUs (AMD EPYC).", "DD-RSH-CAM band edges of the host in our DFT code (4 atoms): 28 s on 8 vCPUs (Intel Xeon)."]}